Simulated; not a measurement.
{"property": "adsorption energy", "adsorbate": "CoCp2", "adsorbate_name": "bis(cyclopentadienyl)cobalt", "adsorbate_formula": "C10H10Co", "surface": "bare monoclinic HfO₂(001)", "series": ["Adsorption of the compounds MCp2 on bare monoclinic HfO₂(001), changing the central atom M", "Adsorption of CoCp2 on monoclinic HfO₂(001), changing how the surface is ended"], "definition": "The energy of the slab with one adsorbate, less those of the relaxed clean slab and the free adsorbate, so that a negative one means binding. It has no zero-point, thermal or spin–orbit term.", "method": "Plane-wave PAW DFT, with a dipole correction and Gaussian smearing of 0.01 eV, extrapolated to none. r²SCAN+rVV10 relaxed the slabs at a cutoff of 570 eV with the Γ point. rev-vdW-DF2, RPBE-D3, HSE06-D3 and ωB97M-V are self-consistent single points on those structures, at 510 eV (570 for ωB97M-V). D3 is the dftd3 library's, with zero damping for RPBE and Becke–Johnson damping for HSE06. The free adsorbate is in a box, at Γ, relaxed from a conformer that the learned potential OrbMol chose. The DFT code's cutoffs are the middle of a smooth edge, and its single points have its search for lower electronic states. Its runs with the adsorbate are spin-polarised, with the total moment held.", "slab": "The slab was cut from the bulk crystal, with 4 trilayers, of which the lowest is held. Its back is bare and relaxed. Its cell has 64 O and 32 Hf, and one adsorbate on one side, which is 0.95 per nm².", "search": "The learned potential PET-MAD with D3 and another learned potential proposed poses from 240 starts and 48 further moves. DFT took a few steps in 14 trials, and went on to relax 4. The search was for the whole molecule, and didn't look for its reactions, whose products may lie much lower. A further search with PET-MAD, from 80 more starts, let the molecule's ligands slip on its metal, and DFT's trials include its best whole poses. Starts were put in contact, so a barrier may lie between the gas and a structure here.", "known_errors": "Against 25 measured energies of small molecules on bare MgO, TiO₂ and ZnO, r²SCAN+rVV10 passed our check. It missed them by 0.12 eV on average (20% of their mean), always binding too strongly, and changes between like cases by 0.08 eV (23%). The other methods' errors in the energies were 9% in rev-vdW-DF2, 17% in RPBE-D3, 24% in HSE06-D3 and 19% in ωB97M-V. None of those adsorbates had Co, so this case counts as unchecked. In 76 adsorptions of molecules on silicon and, less often, its oxide and nitride, mostly weak ones, the mean differences from our values corrected to CCSD(T) were 8% (0.05 eV) for r²SCAN+rVV10, 10% for rev-vdW-DF2, 12% for ωB97M-V, 15% for RPBE-D3 and 17% for HSE06-D3. In 70 random cases, two searches that were at least as thorough as this one differed by over 0.05 eV in five (by up to 1.2 eV, or about 50%), and in a sixth only one of them found a minimum with the molecule whole. So a lower structure is missed in a few per cent or more. In 25 cases, 1.3 to 2 times the area moved the energy by 0.02 eV on average (1%), and 0.19 at most. In 27 cases on nine crystalline faces, a slab half as thick again moved it by 0.01 eV on average (1%) and 0.08 at most, but on rutile TiO₂(110) the thickness moved it by up to 0.3 eV (12%).", "notes": ["A ligand has slipped or loosened, so that 6 of the molecule's 10 Co–C bonds are still near a normal length.", "The energies here count from a higher, metastable form."], "doubts": ["Some of these results are doubtful; see the notes after them."], "adsorption_energy_eV": {"r²SCAN+rVV10": -1.18, "rev-vdW-DF2": -0.62, "RPBE-D3": -0.36}, "in_r²SCAN+rVV10": {"geometry": {"about": "A bond here is a distance within 0.4 Å of the sum of two covalent radii, or 0.3 Å with H.", "binding": "Its Co is bonded to 1 O of the surface; 3 of its C are each bonded to 1 Hf of the surface; 2 of its H are each bonded to 1 Hf of the surface. Within the adsorbate 3 Co–C bonds opened. Within the slab 1 Hf–O bond opened and 1 Hf–O bond formed.", "bonds_to_the_surface": {"adsorbate Co (which had bonds to 10 C) to surface O (which had bonds to 2 Hf)": {"ang": [1.9], "bond_index_ICOBI": [0.4]}, "adsorbate C (which had bonds to 2 C, 1 H and 1 Co) to surface Hf (which had bonds to 5 O)": {"ang": [2.51, 2.53, 2.88], "bond_index_ICOBI": [0.21, 0.19, 0.13]}, "adsorbate H (which had bonds to 1 C) to surface Hf (which had bonds to 5 O)": {"ang": [2.26, 2.27], "bond_index_ICOBI": [0.06, 0.06]}}, "height_of_its_lowest_C_over_the_outermost_O_ang": 1.14, "its_most_changed_bonds_free_and_adsorbed_ang": {"Co–C": [[2.091, 3.53], [2.11, 3.331], [2.066, 2.868], [2.054, 2.478]], "C–C": [[1.442, 1.385], [1.405, 1.444], [1.436, 1.403], [1.414, 1.43]], "C–H": [[1.079, 1.102], [1.078, 1.089], [1.079, 1.085], [1.08, 1.079]]}, "largest_move_in_the_slab_but_for_H_ang": {"O": 1.87}, "shortest_distance_to_its_periodic_images_ang": 3.68}, "parts_of_the_energy_eV": {"straining_the_slab": 0.66, "straining_the_adsorbate": 2.27, "joining_the_two_in_those_shapes": -4.11}, "rVV10's_term_within_the_whole_eV": -0.76, "bader_charges_e": {"net_on_the_adsorbate's_atoms": 0.07, "at_its_closest_bonds_before_and_after": {"adsorbate Co (which had bonds to 10 C)": [0.79, 0.84], "surface O (which had bonds to 2 Hf)": [-1.3, -1.29], "adsorbate H (which had bonds to 1 C)": [0.04, 0.02], "adsorbate C (which had bonds to 2 C, 1 H and 1 Co)": [-0.1, -0.3]}}, "dipole_of_the_free_adsorbate_debye": 0.04, "shift_of_the_vacuum_level_on_adsorption_eV": -1.09, "moments_muB": {"free_adsorbate": 1.0, "clean_slab": 0.0, "slab_with_the_adsorbate": 1.0, "of_which_on_the_adsorbate_by_hirshfeld": 1.0}, "other_relaxed_structures": [{"binding": "1 of its C is bonded to 1 Hf of the surface.", "closest_bonds": ["adsorbate C (which had bonds to 2 C, 1 H and 1 Co) to surface Hf (which had bonds to 5 O), 2.58 Å"], "energy_from_the_same_zero_eV": -1.09}], "structure": {"about": "In Å, from the slab's nearest atom, with z along the outward normal.", "cell_ang": [[10.179, 0.0, 0.0], [0.0, 10.368, 0.0], [0.0, 0.0, 31.0]], "adsorbate": ["Co 0.57 -0.44 1.76", "C 1.29 1.31 2.65", "C 0.09 1.95 2.22", "C 0.41 2.83 1.18", "C 1.83 2.76 0.97", "C 2.36 1.80 1.82", "H 1.46 0.96 3.65", "H -0.87 1.89 2.70", "H -0.30 3.63 0.95", "H 2.55 3.32 0.35", "H 3.40 1.54 1.89", "C 1.15 -1.44 3.52", "C -0.28 -1.42 3.45", "C -0.66 -2.07 2.26", "C 0.56 -2.49 1.59", "C 1.67 -2.13 2.40", "H 1.75 -1.00 4.31", "H -0.94 -0.95 4.15", "H -1.65 -2.20 1.87", "H 0.60 -3.18 0.76", "H 2.70 -2.31 2.16"], "nearest_atoms_of_the_slab": ["O 0.00 0.00 0.00", "O -0.21 5.42 -0.04", "O 4.63 2.59 -0.11", "O -2.34 -2.54 -0.25", "Hf 0.86 4.10 -0.94", "O 2.81 -2.56 -0.41", "Hf 1.29 -1.31 -0.93", "O -2.36 2.67 -0.41", "O 2.38 5.12 -1.60", "Hf -1.32 -3.85 -1.28", "O 0.38 -2.80 -2.09", "Hf -1.16 1.32 -1.17", "O 0.42 2.42 -2.06", "O 5.21 -0.33 -0.07", "Hf 4.33 1.06 -1.25", "O 5.13 5.37 -0.04", "O 3.22 2.08 -2.91", "O 2.51 0.11 -1.54", "Hf -3.75 -1.42 -1.09", "Hf 3.94 6.39 -1.21", "Hf 6.08 3.77 -0.88", "O 0.00 4.92 -2.65"]}}, "orbital_levels_from_the_vacuum_eV": {"about": "A thin slab's edges differ from a thick crystal's, and may be those of either face. An empty level within 1.2 eV of the vacuum is left out.", "r²SCAN+rVV10": {"clean_slab_over_the_whole_zone": {"highest_filled": -7.39, "lowest_empty": -3.16}, "free_adsorbate": {"highest_filled": -3.04, "lowest_empty": -2.17}, "with_the_adsorbate_on_the_mesh": {"highest_filled": -4.73, "lowest_empty": -3.15, "shares_of_those_on_the_adsorbate": [0.91, 0.88]}}, "HSE06": {"clean_slab_over_the_whole_zone": {"highest_filled": -8.09, "lowest_empty": -2.76}, "free_adsorbate": {"highest_filled": -3.93, "lowest_empty": -1.5}, "with_the_adsorbate_on_the_mesh": {"highest_filled": -5.54, "lowest_empty": -2.51, "shares_of_those_on_the_adsorbate": [0.95, 0.87]}}}, "notes_on_the_results": {"doubts": ["It counts as whole, but has 4 Co–C bonds stretched by over 18%, and so has gone part of the way to a reaction."]}, "runs_below": "They are those on the slab with its adsorbate, and any that ran out of memory. The references' had like inputs, and are left out with their warnings. The first steps were stopped after six on purpose, which the DFT code can call a failure.", "run_times": ["relaxations with a learned potential, and not DFT (117 atoms): 49 s on one shared H100.", "search for poses with the learned potential PET-MAD-S 1.6.0 and D3, 2 runs (117 atoms): 1,524 to 1,859 s each on 16 vCPUs (AMD EPYC).", "r²SCAN+rVV10 first steps from several poses in the DFT code, 4 runs (117 atoms): 803 to 1,447 s each on 8 vCPUs (AMD EPYC, Intel Xeon).", "r²SCAN+rVV10 relaxation, 4 runs (117 atoms): 229 to 1,549 s each on 8 vCPUs (AMD EPYC, Intel Xeon).", "r²SCAN+rVV10 single point, 2 runs (117 atoms): 487 to 756 s each on 8 vCPUs (Intel Xeon).", "rev-vdW-DF2 and RPBE single points (117 atoms): 439 s on 8 vCPUs (Intel Xeon).", "run in the DFT code that needed more memory, 2 runs: 1,485 to 2,233 s each on 8 vCPUs (Intel Xeon).", "HSE06 single point (117 atoms): 2,126 s on 16 vCPUs (Intel Xeon).", "ωB97M-V single point (117 atoms): 3,502 s on 16 vCPUs (AMD EPYC)."]}